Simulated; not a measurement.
{"formula": "NaI3O8", "space_group": "P-4", "property": "point defect", "of": {"defect": "Li on Na's site", "site": ["Na", "1c", 0.5, 0.5, 0]}, "method": {"name": "r²SCAN supercell at one k-point, searched from several starting structures in PBEsol, corrected for its size, and set against HSE06's band edges", "program": "VASP 6.6.1, with our DFT code for the band edges and the permittivity, and pydefect 0.10.1 for the correction"}, "notes": ["The band edges are HSE06's, by our DFT code, 4.6 eV apart. Aligned by the mean electrostatic potential, HSE06's valence-band top lies 0.65 eV below r²SCAN's, and its conduction-band bottom 0.29 eV above r²SCAN's, whose gap is 3.72 eV with the supercell's settings. These values leave out spin–orbit coupling, which narrows the ground state's gap by 0.09 eV. Unless it is said below, a deep level stays put while those edges move, so its depth changes by that edge's shift.", "An electron that might trap itself beside it wasn't sought. This Li has its usual valence at a charge of 0, so at −2 the last electrons may be trapped on the host's atoms beside it. Only the nearest neighbours are listed, so longer bonds may be left out.", "The remaining notes are on the crystal's structure and ground state.", "The gap in r²SCAN is typically 20 to 30% too narrow, by our tests."], "caution": "Some of these results are doubtful; see the notes after them.", "values": {"stable_charges": null, "transition_levels": null, "formation_energy_with_fermi_level_at_valence_band_top_eV": null, "formation_energy_with_fermi_level_in_mid_gap_eV": null}, "structure": {"cell": {"a": 8.15, "c": 5.766}, "sites": [["Na", "1a", 0, 0, 0], ["Na", "1c", 0.5, 0.5, 0], ["I", "2g", 0, 0.5, 0.1059], ["I", "4h", 0.23, 0.2482, 0.613], ["O", "4h", 0.0133, 0.2257, 0.6583], ["O", "4h", 0.0891, 0.7343, 0.1412], ["O", "4h", 0.1675, 0.4472, 0.3017], ["O", "4h", 0.2682, 0.4272, 0.7873]], "relaxed_in": "r²SCAN", "starting_structure": "a calculated one from the Materials Project"}, "ground_state": {"method": "r²SCAN", "program": "our DFT code", "energy_above_hull_meV_per_atom": 0, "magnetic_order": "none"}, "notes_on_the_results": {"notes": ["Charges from +2 to −2 were calculated, in a supercell of 48 atoms whose images lie 10.0 Å apart. There, at one mean-value k-point, away from Γ, VASP relaxed 18 defect structures with PBEsol, and then, with r²SCAN, the best at each charge that the defect held. A relaxation stops, often at its first step in the second functional, once it is predicted to gain under 4 meV more in the first or 8 meV in the second, and that gain is counted. One that runs out of steps may have up to 50 meV left. The size correction (after Kumagai and Oba) uses a static permittivity of 7.1 to 17.6 by axis. Of two sites it is on the one that is lowest at a charge of 0, by 0.05 eV in PBEsol. Its other charges were started only there, and on another site its levels may differ.", "The defect's levels aren't settled, since at a charge of +2 the whole cell rearranged. Started from the same rearrangement, the perfect supercell gains nothing that matters in PBEsol, so the rearrangement is the defect's own, and reaches too far for this cell.", "The study goes on without counting those runs of the defect, so none of the numbers below is settled. That leaves no calculated state at a charge of +2, though one there may be stable. It may lie far lower, so any formation energy below may be far too high, and any charge beyond those that were calculated is a guess. As the Fermi level rises through the gap, the defect's charge goes from +1 to 0, then −2. (+1/0) lies 0.66 eV above the valence-band top and 3.99 eV below the conduction-band bottom: its hole traps itself on a single O (one with 1 I and 1 Li neighbours). That comes from the closed shell's own orbital, counted from the band edge, which avoids the self-interaction that spreads such a carrier. This level moves with that edge, so HSE06's shift is no part of its depth. This study doesn't try the perfect crystal, which may trap a hole as deeply by itself. (0/−2) lies 3.12 eV above the valence-band top and 1.53 eV below the conduction-band bottom. It takes more than one electron at once (negative U), and there the charge −1 lies 0.50 eV higher.", "At a charge of 0, it has 4 O at 2.12 to 2.15 Å, where Na had 4 O at 2.33 Å. At a charge of −2, it has 4 O at 1.97 to 2.18 Å, where Na had 4 O at 2.33 Å, and one O atom has moved 1.3 Å towards the defect's site. At a charge of +1 the defect has the trapped hole. 72% of its orbital is on one O, with 20% on another O nearby. The first O's bond to I, of 1.80 Å, lengthens by 0.11 Å, and its bond to Li, of 2.12 Å, lengthens by 0.46 Å. The O moves 0.30 Å relative to those neighbours. Another bond of 2.06 Å, between one I and one O, lengthens by 0.17 Å.", "Formation energy, not settled: 0.29 eV with the Fermi level in mid-gap (−0.37 eV at the valence-band top and −2.76 eV at the conduction-band bottom), with chemical potentials, counted from the elements at 0 K, of −4.13 eV for Li and −3.91 eV for Na, in equilibrium with solid NaIO₃ from the Materials Project and solid LiIO₃ from the Materials Project. By these energies the crystal can't form from I₂ and O₂ at 1000 K and 1 bar (−1.06 eV for I and −1.10 eV for O), so the growth that needs the least of those gases is taken, whether or not it is the best. Where the energy is below zero, the defect would form until it had moved the Fermi level.", "At a charge of −2 the defect can capture a hole from the valence-band top, which frees 2.63 eV. Its luminescence isn't settled, since its levels aren't, so these numbers are only for information. The atoms then move, by 11.9 amu^½ Å in mass-weighted distance, and give 0.96 eV to phonons, so the emission peaks at 1.66 eV. Of that relaxation, 0.39 eV is the correction for the cell's size, mostly for the ions' polarisation beyond it. The motion and its forces are only those within the cell. By the forces that set off that motion, the phonons' mean energy is 43 meV, and so the Huang–Rhys factor is 22. That makes the band 0.48 eV wide at half its height in the cold, and 0.58 eV at 300 K. The two states' parabolas cross 0.72 eV up, which is the classical barrier to capture without light. Any error in HSE06's gap passes into these energies. This capture is at the level (−1/−2), 2.63 eV above the valence-band top and 2.02 eV below the conduction-band bottom. That isn't among the levels above, since the state at a charge of −1 misses being stable by 0.50 eV where it comes nearest. In that state, with one unpaired electron and 47% of the atoms' spin on one I, it has 4 O at 2.00 to 2.17 Å, where Na had 4 O at 2.33 Å.", "At a charge of −2 at least one starting structure didn't settle, or rearranged the whole cell, and is left out.", "These further numbers aren't settled. A state at a charge of +2 isn't counted, since the whole cell rearranged. If it is counted, then by r²SCAN's own states, at +2, 0, −1 and −2, without the trapped one, (+2/0) lies 0.72 eV above the valence-band top."], "on_the_method": {"known_error": "This sort of defect wasn't checked systematically, but donors' levels deeper than 0.1 eV were 0.4 eV from measured ones on average, and anion vacancies' 0.6 eV; formation energies were 0.5 eV off for Schottky and Frenkel pairs, nearly all in halides, and a like calculation of neutral oxygen vacancies was 0.8 eV off."}}, "run_times": {"this_property": ["Our DFT code, r²SCAN single point (24 atoms, 24 k-points): 20 s on 4 vCPUs (Intel Xeon).", "Our DFT code, HSE06 single point with band energies (24 atoms, 16 k-points, bands at 2 k-points): 1.9 min on 16 vCPUs (AMD EPYC).", "Our DFT code, r²SCAN single point with band energies (24 atoms, 54 k-points, bands at 4 k-points): 25 s on 4 vCPUs (AMD EPYC).", "Our DFT code, r²SCAN DFPT Γ-point phonons, permittivity and Born charges with their ground state (24 atoms, 24 k-points, 96-point k-mesh for the field's response in a reduced basis): 22 min on 16 vCPUs (Intel Xeon).", "pydefect, finite-size charge corrections, 20 runs: 1 to 2 s each on 4 vCPUs (AMD EPYC), summing to 31 s.", "Its runs, timed or not, include those on the perfect crystal, and any on an element, but not those behind its hull of competing phases."]}}